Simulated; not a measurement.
{"formula": "InOsO4", "space_group": "P2_1/c", "property": "effective masses", "method": {"name": "r²SCAN without spin–orbit coupling or phonons, as the bare bands' conductivity masses, averaged over each edge's carriers at 300 K", "program": "The DFT code and BoltzTraP2 26.3.1", "known_error": "We have no test on magnets, whose masses depend strongly on the functional."}, "notes": ["A carrier's mass is the harmonic mean over directions.", "The distance to the next band is the least at one k-point, among the states within 0.1 eV of the edge.", "Spin–orbit coupling on its heavy atoms can change the masses markedly.", "The moments are held in their order, which a real crystal may have lost at 300 K. Another order, even of nearly the same energy, can halve or double a heavy mass.", "Coordinates of k are in the reciprocal axes of the conventional cell.", "The remaining notes are on the crystal's structure and ground state.", "The magnetic orders were compared without spin–orbit coupling, which is strong on Os, and can change which is lowest.", "r²SCAN can choose the wrong magnetic order, or give one to a crystal that really has none."], "caution": "Some of these results are doubtful; see the notes after them.", "values": {"electron_mass_mₑ": 1.5, "electron_masses_by_direction_mₑ": {"along [101]": 0.9, "along [10−1]": 1.9, "along b": 2.4}, "electron_density_of_states_mass_mₑ": 1.6, "effective_density_of_conduction_states_at_300_K_per_cm3": 4.9e+19, "conduction_bottom_at": "zone-boundary point k = (0.5, 0.5, −0.5)", "distance_to_the_next_conduction_band_of_its_spin_eV": 0.66, "hole_mass_mₑ": 2.4, "hole_masses_by_direction_mₑ": {"at 13° from [10−1]": 2.0, "along b": 2.1, "at 14° from [101]": 4.2}, "hole_density_of_states_mass_mₑ": 5.1, "effective_density_of_valence_states_at_300_K_per_cm3": 2.9e+20, "valence_top_at": "near k = (0.46, 0.35, −0.29)", "distance_to_the_next_valence_band_of_its_spin_eV": 0.13}, "structure": {"cell": {"a": 5.715, "b": 4.723, "c": 5.605, "beta": 110.29}, "sites": [["In", "2a", 0, 0, 0], ["Os", "2d", 0.5, 0, 0.5], ["O", "4e", 0.1708, 0.1657, 0.3744], ["O", "4e", 0.372, 0.7112, 0.6782]], "relaxed_in": "r²SCAN", "starting_structure": "a calculated one from the Alexandria database"}, "ground_state": {"method": "r²SCAN", "program": "dft", "energy_above_hull_meV_per_atom": 1, "magnetic_order": "antiferromagnetic"}, "notes_on_the_results": {"notes": ["The gap of these bands, 0.48 eV, is well under HSE06's, 1.71, but HSE06 can overstate the gaps of such compounds, so either may be the nearer.", "The real crystal may be a metal, without these band edges.", "The remaining notes are on the crystal's structure and ground state.", "Without a U, the gap in r²SCAN of a compound with moments on an open d shell can be several times too narrow."]}, "run_times": {"this_property": ["r²SCAN single point with band energies, 6 runs (12 atoms, 256 k-points, spin-polarised): from 8 s (bands at 1 k-point) to 35 s (bands at 320 k-points) on 16 vCPUs, summing to 2.6 min.", "BoltzTraP2, band interpolation and Boltzmann transport (12 atoms, 8 bands, 691 irreducible k-points): 17 s on 4 vCPUs (AMD EPYC).", "Together these used 43 vCPU-minutes."]}}